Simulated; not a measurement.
{"formula": "TaRu7", "space_group": "P-6m2", "property": "dilute substitutional solute", "of": {"solute": "Cu"}, "method": {"name": "r²SCAN supercell, relaxed in a fixed cell and corrected for its strain", "program": "dft", "known_error": "In pure non-magnetic metals, plain r²SCAN missed 22 measured heats of solution by 0.13 eV on average and up to 0.5, 32 changes of volume by 0.6 Å³ and up to 3.8, with transition metals' the worst, and 18 bindings with a vacancy by 0.07 eV and up to 0.2, and all three heats at saturation were 0.3 to 0.7 eV too high; no compound was checked."}, "notes": ["One atom of Cu took the place of one of Ru or Ta in a supercell of 48 atoms that repeats every 9.5 Å, and the atoms were relaxed in the fixed cell. Each of four unlike sites was calculated.", "No site between the atoms was calculated. Each relaxation kept its starting symmetry, so a lower form with less would have been missed. Zero-point motion and the entropy of vibrations are left out.", "An element's sites are numbered in the order in which the structure lists them.", "The values leave out spin–orbit coupling."], "structure": {"cell": {"a": 5.467, "c": 4.331}, "sites": [["Ta", "1a", 0, 0, 0], ["Ru", "1d", "1/3", "2/3", 0.5], ["Ru", "3j", 0.4965, 0.5035, 0], ["Ru", "3k", 0.8284, 0.1716, 0.5]], "relaxed_in": "r²SCAN", "starting_structure": "an ordered model of a disordered alloy, made by putting other elements into a structure from the Materials Project or the Crystallography Open Database and relaxing it with the learned potential PET-OMat"}, "values": {"replaces": "Ru", "site": ["Ru", "3j", 0.4965, 0.5035, 0], "heat_of_solution_from_its_element_eV": 0.4, "chemical_potential_of_the_replaced_atom_for_that_heat_from_its_element_eV": 0.0, "heat_of_solution_at_saturation_eV": 0.4, "change_of_volume_Å3_per_solute_atom": -1.5}, "ground_state": {"method": "r²SCAN", "program": "dft", "energy_above_hull_meV_per_atom": 39, "magnetic_order": "none"}, "notes_on_the_results": {"notes": ["Its heat of solution on Ru2 is 0.40 eV, counted from fcc Cu (space group Fm-3m). That is for the growth of the host that favours the solute most, with a chemical potential, counted from the element at 0 K, of 0.00 eV for Ru, in equilibrium with solid Ta₃Ru₅ (structure by analogy). It would be 0.49 eV on Ru3, 0.87 eV on Ta and 1.05 eV on Ru1, in the growth that favours each. None of the compounds of Cu that were calculated would form first in that growth, so the heat at saturation is the same. The higher that is, the less dissolves. The host lies 39 meV per atom above its competing phases, which set the chemical potentials. Its own atoms' are on average that much higher, and one element's may be several times that, which would shift the heats.", "Relaxing moves the nearest atoms: 10 Ru by under 0.01 Å on average; 2 Ta by 0.01 Å outwards on average. By the cell's stress and the host's bulk modulus, each atom of Cu would shrink the crystal by 1.5 Å³, or 11% of a mean atom's volume. The Cu has next to no moment."]}, "run_times": {"this_property": ["Choice of a supercell: 2 s on 16 vCPUs (AMD EPYC).", "r²SCAN single point, 4 runs: from 54 s (8 atoms, 1,296 k-points) to 2.4 min (48 atoms, 3×3×3 k-mesh, spin-polarised) on 4 vCPUs, summing to 6.6 min.", "r²SCAN single point, 4 runs: from 8 s (8 atoms, 1,296 k-points) to 66 s (48 atoms, 6×6×6 k-mesh) on 16 vCPUs (AMD EPYC), summing to 3.1 min.", "r²SCAN single point, 3 runs (48 atoms): from 4 s (3×3×3 k-mesh, spin-polarised) to 7 s (6×6×6 k-mesh) on one H100 GPU, summing to 18 s.", "r²SCAN relaxation in a fixed cell, 5 runs (48 atoms, 3×3×3 k-mesh): from 95 s (4 steps) to 2.8 min (5 steps) on 4 vCPUs, summing to 10 min.", "r²SCAN relaxation in a fixed cell (48 atoms, 3×3×3 k-mesh, 4 steps): 20 s on 16 vCPUs (AMD EPYC).", "r²SCAN relaxation in a fixed cell, 2 runs (48 atoms, 3×3×3 k-mesh, 4 steps): 4 s each on one H100 GPU.", "Together these used 2.1 vCPU-hours and 27 s of an H100.", "Its runs, timed or not, include those on the perfect crystal, but not any shared ones behind its elements' energies and its competing phases."]}}